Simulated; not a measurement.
{"material": "Pm-3m MgPd(111) on R-3m As(0001)", "family": "joints between two conductors", "design": {"substrate": "As", "film": "MgPd", "fit": 1}, "method": "One abrupt interface between two stoichiometric slabs in vacuum, at 0 K, with the film strained to the substrate. Indices are on the axes of each space group's standard setting. Each crystal was relaxed beforehand in r²SCAN+rVV10 in VASP. The learned potential PET-MAD ranked its faces and endings, and with D3 chose the arrangement, and but for magnetic metals and some other magnets set the film's thinning and inner displacements and each slab's far face, which DFT holds as they are. r²SCAN+rVV10 in our DFT code (PAW, 480 eV, dipole correction) relaxed up to 6 Å on each side of the interface, and the same atoms of each slab alone, for up to three pairs of endings. The values are those of the pair with the highest work of separation less the cost of its two cuts, which is the potential's less what the bare slabs gain in DFT.", "check_against_measurements": {"summary": "The works were compared with published values for 30 pairs. The 6 pairs of solid elements, whose values rest on estimated surface energies, were 0.27 J/m² off (root mean square), but the 24 of a metal on a carbide, nitride or boride, mostly measured as liquid drops and then raised by 28% (the median by which the solid metals' calculated surface energies exceed their liquids' measured surface tensions), were 1.3 J/m² too high on average, and their differences hardly beat predicting none (1.15 against 1.26 J/m²). The work functions of 41 faces, nearly all of elements, were 0.31 eV off, and 0.11 eV too low on average. Works between other compounds, and the distance, are unchecked. About a fifth of the library was added after this comparison: most of its magnets, ordered alloys and semimetals, every crystal of over 24 atoms, and those with Pr, Nd or a noble gas.", "properties": {"work of separation": {"bar": "missed, with an error in a change of 1.18 J/m², against a bar of 0.45 and 1.44 for predicting no change", "least_change_taken_as_resolved": "1.45 J/m²"}, "contact potential": {"bar": "missed, with an error in a change of 0.41 eV, against a bar of 0.30 and 0.82 for predicting no change", "least_change_taken_as_resolved": "0.45 eV"}}}, "warnings": ["Nothing tests how far the two crystals would react in time, or whether this interface could be grown. Other faces, endings or oxygen contents can give very different values."], "caution": "Some of these results are doubtful; see the notes after them.", "substrate": {"formula": "As", "space_group": "R-3m", "lattice_lengths_A": [3.765, 3.765, 10.711], "face": "(0001)", "cells_in_the_ending": 1, "outer_planes_before_relaxing": "As, As at 1.3 Å", "bare_work_function_eV": 4.43}, "film": {"formula": "MgPd", "space_group": "Pm-3m", "lattice_lengths_A": [3.142, 3.142, 3.142], "face": "(111)", "cells_in_the_ending": 1, "outer_planes_before_relaxing": "Pd, Mg at 0.9 Å, Pd at 1.8 Å, Mg at 2.7 Å", "on_the_relaxed_bare_face": "each element's outermost atom lies at a depth of 0.0 Å for Pd and 0.6 Å for Mg", "note": "The lattice lengths are the unstrained crystal's, and the bare levels the strained film's.", "bare_work_function_eV": 4.45}, "fit": "3 cells of MgPd(111) on 4 of As(0001), with [11-2] along [1-210], in 49.1 Å² and 74 atoms; the film is strained by −2.2% and −2.2% in the plane and +1.7% along its normal", "values": {"work_of_separation_J_per_m2": 1.36, "shortest_distance_across_A": 2.44, "contact_potential_eV": 0.02}, "standard_errors": {}, "definitions": {"work_of_separation_J_per_m2": "The energy to part the interface into two relaxed slabs, with the film still strained.", "shortest_distance_across_A": "The shortest distance between an atom of the substrate and one of the film.", "contact_potential_eV": "The film's work function less the substrate's, on the bare faces that join."}, "search": ["the learned potential PET-MAD, with D3's dispersion, relaxed 32 placings of 2 pairs of endings, and has a work of separation of 1.60 J/m² for this one", "As ends, before relaxing and in one cell of its face, in As, As at 1.3 Å", "MgPd ends, before relaxing and in one cell of its face, in Pd, Mg at 0.9 Å, Pd at 1.8 Å, Mg at 2.7 Å"], "other_endings": ["in the same DFT with MgPd ending in Mg, Pd at 0.9 Å, Mg at 1.8 Å, Pd at 2.7 Å, which ranks 0.37 J/m² behind: contact potential −0.96 eV and work of separation 0.99 J/m², with a bare work function of 3.47 eV for MgPd and Pd–As nearest across (its joined cell's furthest atom, of As, moved 0.89 Å)"], "bonding": "shortest distance across 2.44 Å (Pd–As, the film's atom first); contacts within 1.17 times their covalent radii and 0.7 Å of both atoms' shortest: Pd–As 18.3 per nm² at 2.44–2.70 Å, Mg–As 6.1 per nm² at 2.81–2.94 Å", "structure": {"cell_A": [[7.531, 0.0, 0.0], [-3.765, 6.522, 0.0], [0.0, 0.0, 40.32]], "symbols": "As As As As As As As As As As As As As As As As As As As As As As As As As As As As As As As As Mg Pd Mg Pd Mg Pd Mg Pd Mg Pd Mg Pd Mg Pd Mg Pd Mg Pd Mg Pd Mg Pd Mg Pd Mg Pd Mg Pd Mg Pd Mg Pd Mg Pd Mg Pd Mg Pd Mg Pd Mg Pd", "substrate_atoms": 32, "positions_from_the_learned_potential_A": [[3.77, 0.0, 7.35], [1.89, 1.09, 8.64], [0.0, 2.17, 10.94], [3.77, 0.0, 12.22], [1.88, 1.09, 14.51], [-0.01, 2.11, 15.87], [-0.03, 6.52, 17.81], [1.86, 1.11, 19.09], [1.89, 3.26, 7.35], [0.0, 4.35, 8.64], [-1.88, 5.44, 10.94], [1.88, 3.26, 12.22], [-0.0, 4.35, 14.51], [-1.87, 5.43, 15.79], [2.07, 3.45, 18.34], [-0.01, 4.39, 19.21], [0.0, 0.0, 7.35], [5.65, 1.09, 8.64], [3.77, 2.17, 10.94], [7.53, 0.0, 12.22], [5.65, 1.09, 14.51], [3.77, 2.17, 15.8], [3.79, 6.48, 17.86], [5.66, 0.83, 19.22], [-1.88, 3.26, 7.35], [3.77, 4.35, 8.64], [1.88, 5.44, 10.94], [5.65, 3.26, 12.22], [3.77, 4.35, 14.51], [1.88, 5.43, 15.79], [5.44, 3.23, 18.41], [4.3, 4.72, 20.21], [3.1, 2.37, 32.97], [1.84, 4.54, 31.89], [4.35, 4.54, 31.13], [3.1, 2.36, 30.17], [1.84, 4.53, 29.24], [4.35, 4.53, 28.34], [3.1, 2.36, 27.44], [1.84, 4.53, 26.52], [4.34, 4.53, 25.61], [3.1, 2.38, 24.67], [1.84, 4.52, 23.73], [4.35, 4.51, 22.83], [3.08, 2.29, 21.81], [1.94, 4.41, 20.86], [-0.67, 4.54, 32.97], [1.84, 0.19, 31.89], [4.35, 0.19, 31.13], [-0.67, 4.54, 30.17], [1.84, 0.19, 29.24], [4.35, 0.19, 28.34], [-0.67, 4.53, 27.44], [1.84, 0.19, 26.52], [4.35, 0.19, 25.62], [-0.66, 4.53, 24.71], [1.82, 0.17, 23.87], [4.32, 0.21, 22.94], [-0.58, 4.56, 21.94], [1.73, 0.11, 21.29], [6.86, 0.19, 32.97], [5.61, 2.36, 31.89], [0.59, 2.36, 31.13], [6.86, 0.19, 30.17], [5.61, 2.36, 29.24], [0.59, 2.36, 28.34], [6.86, 0.19, 27.44], [5.61, 2.36, 26.52], [0.59, 2.36, 25.6], [6.84, 0.17, 24.69], [5.62, 2.37, 23.78], [0.59, 2.34, 22.87], [6.72, 0.22, 21.9], [5.58, 2.47, 21.07]], "relaxed_positions_A": [[3.77, 0.0, 7.35], [1.89, 1.09, 8.64], [0.0, 2.17, 10.94], [3.77, 0.0, 12.22], [1.88, 1.09, 14.51], [0.01, 2.08, 15.91], [-0.01, 6.53, 17.87], [1.87, 1.11, 19.12], [1.89, 3.26, 7.35], [0.0, 4.35, 8.64], [-1.88, 5.44, 10.94], [1.88, 3.26, 12.22], [0.0, 4.35, 14.51], [-1.86, 5.43, 15.76], [2.07, 3.46, 18.38], [-0.02, 4.4, 19.25], [0.0, 0.0, 7.35], [5.65, 1.09, 8.64], [3.77, 2.17, 10.94], [7.53, 0.0, 12.22], [5.65, 1.09, 14.51], [3.76, 2.17, 15.79], [3.82, 6.5, 17.85], [5.71, 0.8, 19.23], [-1.88, 3.26, 7.35], [3.77, 4.35, 8.64], [1.88, 5.44, 10.94], [5.65, 3.26, 12.22], [3.77, 4.35, 14.51], [1.87, 5.43, 15.76], [5.42, 3.22, 18.52], [4.32, 4.66, 20.36], [3.08, 2.34, 33.08], [1.82, 4.51, 32.0], [4.34, 4.51, 31.24], [3.08, 2.34, 30.28], [1.82, 4.51, 29.35], [4.33, 4.51, 28.45], [3.08, 2.33, 27.55], [1.82, 4.51, 26.63], [4.32, 4.51, 25.69], [3.08, 2.35, 24.78], [1.81, 4.49, 23.8], [4.32, 4.52, 22.92], [3.08, 2.28, 21.94], [1.93, 4.37, 20.92], [-0.69, 4.51, 33.08], [1.82, 0.16, 32.0], [4.34, 0.16, 31.24], [-0.69, 4.51, 30.28], [1.82, 0.16, 29.35], [4.33, 0.16, 28.45], [-0.69, 4.51, 27.55], [1.82, 0.16, 26.63], [4.33, 0.16, 25.71], [-0.68, 4.51, 24.8], [1.8, 0.16, 23.94], [4.3, 0.19, 23.03], [-0.6, 4.56, 21.99], [1.71, 0.15, 21.35], [6.85, 0.17, 33.08], [5.59, 2.34, 32.0], [0.57, 2.34, 31.24], [6.84, 0.16, 30.28], [5.59, 2.33, 29.35], [0.57, 2.33, 28.45], [6.84, 0.16, 27.55], [5.59, 2.33, 26.63], [0.57, 2.33, 25.68], [6.82, 0.15, 24.77], [5.59, 2.36, 23.84], [0.55, 2.32, 22.93], [6.69, 0.19, 21.94], [5.56, 2.47, 21.11]], "largest_force_eV_per_A": 0.045}, "notes_on_the_results": {"warnings": ["As has few states at its Fermi level, which its faces, strain or doping can therefore move, and it's calculated without spin–orbit coupling."]}, "run_times": ["structure search with the learned potential PET-MAD and D3 (74 atoms): 115 s on 16 vCPUs (Intel Xeon).", "r²SCAN+rVV10 relaxation of a slab in our DFT code, 5 runs (32 to 74 atoms): 25 to 259 s each on 16 vCPUs (AMD EPYC).", "r²SCAN+rVV10 single point of a slab in our DFT code, 5 runs (32 to 74 atoms): 92 to 398 s each on 16 vCPUs (AMD EPYC, Intel Xeon)."]}